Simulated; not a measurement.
{"material": "amorphous Si₀.₇Al₀.₃O₁.₅₉N₀.₁₈ on monolayer MoS₂", "family": "amorphous insulators on monolayer channels", "design": {"channel": "MoS2", "host": "Si", "guest": "Al", "share": 0.3, "nitrogen": 0.1}, "what": "one cell of amorphous Si₀.₇Al₀.₃O₁.₅₉N₀.₁₈", "formula": "Al13N7O69Si30", "method": "Quenched from the melt with the learned potential PET-MAD, which also gave the vibrations, and relaxed with its cell in r²SCAN (our DFT code). The gap with vibrations is from one snapshot, so its difference from the gap at rest is noisy. A gap is at Γ. It passes over one filled level for every 20 anions, and up to as many empty ones that are spread over fewer than ten atoms. The optical permittivity is from r²SCAN in VASP.", "check_against_measurements": {"summary": "This method failed its check, against 20 barriers for holes by photoemission on MoS₂ and WS₂ of one or more layers. A change of insulator was 1.31 eV off (root mean square), where 0.5 was allowed and predicting no change gives 1.28. The values were 1.0 eV off, and the worst, one each of TiO₂ and ZnO, 2.5 eV. Three changes of channel on silica were 0.95 eV off, against 0.57. Six conduction edges by internal photoemission were from 0.4 eV too low to 1.4 eV too high. These figures are from before hydrogen was tethered to the anions in the melt. The channel's gap, which the barrier for electrons subtracts, is unchecked, as are the density, the permittivity and the bonds.", "properties": {}}, "caveats": ["By our own rule, a cell is partly crystallised if its cations' strongest Bragg peak is over half a perfect crystal's. Glassy ones have 0.15 to 0.4 of it, and some lie between.", "The hybrid's gaps of these glasses can miss those of real films by about 2 eV either way. Silica's is 9.9 eV against a measured 8.9 (Afanas'ev and Stesmans, 2000)."], "quench_ps": 13.8, "partly_crystallised": false, "density_g_cm3": 2.227, "optical_permittivity_zz": 2.248, "gap_ev": {"r2scan": 5.021, "hse06": 6.033, "dielectric_dependent_pbe0": 8.75, "dielectric_dependent_pbe0_with_vibrations": 8.618}, "cations": {"Al": {"anions_around": 3.846, "median_bond_angstrom": 1.744}, "Si": {"anions_around": 4.0, "median_bond_angstrom": 1.629}}, "largest_force_left_ev_angstrom": 0.038, "structure_from_learned_potential": {"lattice_angstrom": [[12.111, 0.0, 0.0], [0.0, 12.111, 0.0], [0.0, 0.0, 12.111]], "sites_fractional": [["O", 0.6919, 0.2981, 0.5864], ["O", 0.4424, 0.9487, 0.6177], ["N", 0.2207, 0.8889, 0.187], ["O", 0.1519, 0.6926, 0.9884], ["O", 0.346, 0.7288, 0.6472], ["O", 0.6395, 0.9091, 0.5199], ["O", 0.1801, 0.3044, 0.6958], ["Si", 0.722, 0.3918, 0.6811], ["O", 0.7186, 0.9409, 0.3163], ["O", 0.0132, 0.9993, 0.6873], ["O", 0.9411, 0.158, 0.5112], ["N", 0.5386, 0.0685, 0.1], ["O", 0.3318, 0.3472, 0.1292], ["N", 0.37, 0.6613, 0.9085], ["Si", 0.2412, 0.39, 0.0435], ["O", 0.115, 0.365, 0.0675], ["Si", 0.7463, 0.8554, 0.2154], ["Si", 0.4383, 0.7828, 0.9144], ["O", 0.0125, 0.6735, 0.4008], ["O", 0.634, 0.5238, 0.212], ["O", 0.1952, 0.8078, 0.4071], ["Si", 0.2374, 0.1611, 0.9631], ["Si", 0.2984, 0.2357, 0.1955], ["Al", 0.7154, 0.6005, 0.2971], ["Si", 0.7207, 0.0694, 0.3491], ["O", 0.6445, 0.3686, 0.7834], ["Si", 0.3388, 0.8373, 0.1539], ["O", 0.8559, 0.907, 0.5874], ["O", 0.3391, 0.0982, 0.9122], ["Al", 0.7876, 0.2905, 0.0297], ["Al", 0.5742, 0.3577, 0.9046], ["Si", 0.0238, 0.673, 0.0361], ["O", 0.0564, 0.8032, 0.5755], ["O", 0.7369, 0.1579, 0.0073], ["Si", 0.9229, 0.1904, 0.3833], ["O", 0.2271, 0.1968, 0.5173], ["Al", 0.1685, 0.151, 0.3933], ["O", 0.2807, 0.4227, 0.5575], ["O", 0.6757, 0.5922, 0.4326], ["N", 0.0144, 0.6946, 0.1718], ["Si", 0.9033, 0.8516, 0.8857], ["O", 0.7546, 0.7222, 0.5946], ["Al", 0.984, 0.8369, 0.2061], ["N", 0.0301, 0.4417, 0.2691], ["O", 0.8501, 0.5314, 0.2909], ["Al", 0.3738, 0.8548, 0.6903], ["O", 0.7483, 0.7338, 0.2632], ["O", 0.0429, 0.1794, 0.3309], ["O", 0.9407, 0.8088, 0.7622], ["Si", 0.6476, 0.8907, 0.8509], ["Si", 0.1364, 0.3914, 0.3421], ["O", 0.4406, 0.5509, 0.714], ["Al", 0.9365, 0.317, 0.8041], ["Al", 0.9219, 0.1153, 0.642], ["O", 0.4603, 0.4479, 0.9058], ["O", 0.4488, 0.8823, 0.2256], ["O", 0.2647, 0.4829, 0.8083], ["O", 0.7221, 0.1076, 0.4764], ["Si", 0.39, 0.5339, 0.8357], ["O", 0.9036, 0.324, 0.9491], ["O", 0.2309, 0.4886, 0.3565], ["Si", 0.532, 0.1654, 0.2074], ["Si", 0.5696, 0.9767, 0.6135], ["O", 0.2173, 0.2764, 0.2983], ["O", 0.1035, 0.3576, 0.4707], ["O", 0.7004, 0.5146, 0.6333], ["O", 0.3312, 0.7042, 0.1232], ["Si", 0.2668, 0.5324, 0.4794], ["Al", 0.9895, 0.5966, 0.2818], ["O", 0.6555, 0.9026, 0.7087], ["O", 0.5797, 0.1065, 0.6284], ["O", 0.95, 0.9732, 0.9053], ["O", 0.25, 0.3044, 0.9215], ["O", 0.7849, 0.119, 0.6798], ["Si", 0.7354, 0.8512, 0.5946], ["O", 0.5406, 0.2203, 0.9332], ["Al", 0.0109, 0.418, 0.9864], ["O", 0.8513, 0.3802, 0.7141], ["Si", 0.8926, 0.4025, 0.2725], ["O", 0.6465, 0.8686, 0.1223], ["O", 0.8163, 0.356, 0.1647], ["Si", 0.697, 0.1659, 0.5927], ["O", 0.7686, 0.8562, 0.8874], ["O", 0.861, 0.888, 0.1588], ["O", 0.5545, 0.6794, 0.592], ["Si", 0.4318, 0.6333, 0.609], ["O", 0.8368, 0.1197, 0.3067], ["Si", 0.1735, 0.911, 0.3153], ["O", 0.238, 0.1648, 0.0971], ["O", 0.6768, 0.3855, 0.0086], ["Si", 0.1918, 0.3736, 0.8077], ["O", 0.2196, 0.0234, 0.3709], ["Si", 0.6114, 0.1189, 0.9812], ["O", 0.6036, 0.118, 0.3076], ["O", 0.4025, 0.1745, 0.247], ["N", 0.5838, 0.0048, 0.8962], ["O", 0.1271, 0.1201, 0.9091], ["O", 0.0633, 0.394, 0.8442], ["O", 0.3779, 0.8808, 0.8298], ["O", 0.8736, 0.3169, 0.3723], ["Si", 0.6718, 0.6195, 0.5583], ["Al", 0.653, 0.4023, 0.1523], ["Si", 0.1091, 0.7283, 0.4722], ["Al", 0.4317, 0.9954, 0.9237], ["O", 0.9748, 0.1852, 0.7622], ["Al", 0.0245, 0.065, 0.8299], ["O", 0.3891, 0.5848, 0.4923], ["N", 0.4273, 0.8746, 0.0264], ["Si", 0.5279, 0.9265, 0.1252], ["O", 0.9494, 0.764, 0.9714], ["O", 0.5777, 0.2843, 0.1768], ["O", 0.0388, 0.9145, 0.3092], ["Si", 0.1987, 0.3169, 0.5608], ["Si", 0.2738, 0.6482, 0.0168], ["O", 0.9809, 0.5521, 0.0014], ["O", 0.564, 0.7831, 0.866], ["Si", 0.9724, 0.8723, 0.65], ["O", 0.1787, 0.6228, 0.5236], ["O", 0.2647, 0.5163, 0.0278]]}, "structure_after_r2scan": {"lattice_angstrom": [[12.226, 0.21, -0.302], [0.21, 12.009, -0.233], [-0.302, -0.233, 12.182]], "sites_fractional": [["O", 0.6864, 0.2885, 0.5835], ["O", 0.4456, 0.9463, 0.6143], ["N", 0.231, 0.8784, 0.1952], ["O", 0.162, 0.6852, 0.0024], ["O", 0.3406, 0.7357, 0.6347], ["O", 0.6412, 0.8952, 0.5238], ["O", 0.1784, 0.307, 0.6952], ["Si", 0.7153, 0.3842, 0.6796], ["O", 0.6986, 0.9486, 0.3035], ["O", 0.0111, 0.9966, 0.6899], ["O", 0.9378, 0.1626, 0.5159], ["N", 0.5494, 0.0744, 0.0999], ["O", 0.3217, 0.3514, 0.1434], ["N", 0.3703, 0.6671, 0.9044], ["Si", 0.2455, 0.4023, 0.047], ["O", 0.1187, 0.4022, 0.0641], ["Si", 0.7366, 0.852, 0.2142], ["Si", 0.4418, 0.7862, 0.91], ["O", 0.0075, 0.6732, 0.4002], ["O", 0.6317, 0.5269, 0.2133], ["O", 0.189, 0.7985, 0.4098], ["Si", 0.2404, 0.1653, 0.9594], ["Si", 0.2951, 0.2354, 0.1971], ["Al", 0.713, 0.6023, 0.3029], ["Si", 0.717, 0.0738, 0.3484], ["O", 0.6503, 0.3568, 0.7838], ["Si", 0.3508, 0.8436, 0.1563], ["O", 0.8536, 0.8883, 0.5968], ["O", 0.3456, 0.1074, 0.9112], ["Al", 0.7912, 0.2972, 0.0246], ["Al", 0.5751, 0.3557, 0.8981], ["Si", 0.0324, 0.6785, 0.0371], ["O", 0.0588, 0.799, 0.5811], ["O", 0.7419, 0.1627, 0.0075], ["Si", 0.9218, 0.1894, 0.3877], ["O", 0.2295, 0.1921, 0.5189], ["Al", 0.1699, 0.1425, 0.3939], ["O", 0.2815, 0.4166, 0.5598], ["O", 0.6775, 0.5935, 0.4369], ["N", 0.0124, 0.685, 0.172], ["Si", 0.9107, 0.8606, 0.8914], ["O", 0.7486, 0.7077, 0.6143], ["Al", 0.9747, 0.8287, 0.2057], ["N", 0.0233, 0.4329, 0.2685], ["O", 0.8477, 0.5322, 0.2932], ["Al", 0.3707, 0.8616, 0.6812], ["O", 0.7414, 0.7356, 0.2708], ["O", 0.0398, 0.1738, 0.3384], ["O", 0.956, 0.8091, 0.7733], ["Si", 0.6522, 0.8846, 0.8557], ["Si", 0.1308, 0.3819, 0.343], ["O", 0.4284, 0.5549, 0.7089], ["Al", 0.9337, 0.3229, 0.8024], ["Al", 0.9221, 0.1161, 0.6418], ["O", 0.4629, 0.4485, 0.8915], ["O", 0.4598, 0.8987, 0.2218], ["O", 0.2594, 0.4867, 0.8096], ["O", 0.72, 0.0909, 0.4793], ["Si", 0.3858, 0.537, 0.8295], ["O", 0.9034, 0.3369, 0.9474], ["O", 0.225, 0.4765, 0.357], ["Si", 0.5331, 0.1767, 0.204], ["Si", 0.5714, 0.9691, 0.6136], ["O", 0.2114, 0.2639, 0.2983], ["O", 0.1025, 0.3558, 0.4707], ["O", 0.6789, 0.5041, 0.6327], ["O", 0.3579, 0.7094, 0.1207], ["Si", 0.2639, 0.523, 0.4799], ["Al", 0.9858, 0.5918, 0.2806], ["O", 0.6566, 0.8966, 0.7136], ["O", 0.5826, 0.1002, 0.6284], ["O", 0.9411, 0.9889, 0.9029], ["O", 0.2463, 0.3098, 0.9256], ["O", 0.789, 0.1132, 0.6801], ["Si", 0.7348, 0.8383, 0.6054], ["O", 0.5436, 0.2205, 0.9294], ["Al", 0.0086, 0.4359, 0.9782], ["O", 0.8459, 0.3818, 0.7096], ["Si", 0.8884, 0.4, 0.2745], ["O", 0.6428, 0.8586, 0.112], ["O", 0.8112, 0.3538, 0.1651], ["Si", 0.6957, 0.1558, 0.5932], ["O", 0.7771, 0.8494, 0.8876], ["O", 0.8495, 0.8815, 0.165], ["O", 0.5461, 0.6766, 0.5909], ["Si", 0.425, 0.6338, 0.6043], ["O", 0.8347, 0.1141, 0.3148], ["Si", 0.1754, 0.8997, 0.3162], ["O", 0.2363, 0.1681, 0.0922], ["O", 0.6751, 0.3897, 0.0064], ["Si", 0.1881, 0.3782, 0.8085], ["O", 0.2201, 0.0113, 0.3795], ["Si", 0.6175, 0.1214, 0.9824], ["O", 0.6107, 0.1476, 0.3095], ["O", 0.4056, 0.1763, 0.2424], ["N", 0.589, 0.0028, 0.8993], ["O", 0.1336, 0.1181, 0.9016], ["O", 0.0603, 0.3978, 0.8413], ["O", 0.3842, 0.8848, 0.8213], ["O", 0.8716, 0.3175, 0.3727], ["Si", 0.663, 0.6133, 0.5628], ["Al", 0.6491, 0.4045, 0.1482], ["Si", 0.107, 0.7239, 0.4741], ["Al", 0.4379, 0.0001, 0.9186], ["O", 0.9747, 0.189, 0.7628], ["Al", 0.0219, 0.0683, 0.8308], ["O", 0.3838, 0.5754, 0.4887], ["N", 0.4285, 0.883, 0.0213], ["Si", 0.5318, 0.933, 0.1196], ["O", 0.9732, 0.7922, 0.9873], ["O", 0.5652, 0.2955, 0.1659], ["O", 0.0426, 0.9119, 0.2982], ["Si", 0.1991, 0.3146, 0.5625], ["Si", 0.2899, 0.651, 0.0189], ["O", 0.9761, 0.5726, 0.9751], ["O", 0.5679, 0.7808, 0.8687], ["Si", 0.9747, 0.8655, 0.6578], ["O", 0.1756, 0.6154, 0.5243], ["O", 0.2972, 0.5174, 0.0279]]}, "run_times": ["r²SCAN and HSE06 on the channel in our DFT code, 2 runs (3 to 12 atoms): 8 to 30 s each on 16 vCPUs (AMD EPYC, Intel Xeon).", "melt, quench and vibrations of the glass with PET-MAD, 6 runs (119 atoms): 1,341 to 2,160 s each on 4 vCPUs (AMD EPYC, Intel Xeon).", "r²SCAN relaxation of the glass in our DFT code, 6 runs (119 atoms): 107 to 405 s each on 16 vCPUs (AMD EPYC, Intel Xeon).", "levels of the glass in our DFT code, once with HSE06 and twice with dielectric-dependent PBE0, 6 runs (119 atoms): 224 to 442 s each on 16 vCPUs (AMD EPYC, Intel Xeon).", "melt and quench of the film with PET-MAD, 16 runs (142 atoms): 2,195 to 3,516 s each on 4 vCPUs (AMD EPYC).", "relaxation of the sheet on the film with PET-MAD and D3, 16 runs (178 atoms): 545 to 875 s each on 4 vCPUs (AMD EPYC).", "r²SCAN+rVV10 relaxation of the stack in our DFT code, 16 runs (178 atoms): 58 to 179 s each on 16 vCPUs (AMD EPYC, Intel Xeon)."]}